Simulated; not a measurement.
{"formula": "Na2Pb3PaSe6", "space_group": "C2/m", "property": "electric field gradients and quadrupole couplings", "method": {"name": "r²SCAN+rVV10", "program": "dft", "known_error": "In our tests on 74 crystals, none a known magnet or with a U, 83 quadrupole couplings lay typically 10% from the measured ones, but small ones can be far off, and in four salts with nearly degenerate d orbitals Fe's Mössbauer splittings were mostly 1.6 to 3 times too large."}, "notes": ["The gradients are for atoms at rest. Vzz is the tensor's principal value of largest size. A coupling is the size of eQVzz/h, for the isotope's tabulated quadrupole moment Q (Stone, IAEA, INDC(NDS)-0833, 2021). A site's number counts its element's sites in the structure's order.", "Spin–orbit coupling is left out, which can move the gradients at and beside Pb and Pa. In our tests it moved some heavy elements' by next to nothing, and Bi's in Bi₂Se₃ by over half.", "We haven't compared a gradient at Pb1 and Pb2 with measurement, so the known error doesn't cover it.", "The gradients are those of the magnetic state, whose order, uneven filling of the orbitals or slight distortion can give a site a gradient or an asymmetry that the structure's symmetry forbids. Where it makes a site's atoms differ, the largest is given. An NQR line leaves out the hyperfine field of that order, which would split it.", "The remaining notes are on the crystal's structure and ground state.", "Few compounds of Pa have been made, so a missing competing phase is likelier than usual.", "A partly filled 5f shell has several states in r²SCAN, and a calculation can end in one that is up to 0.1 eV per atom above the lowest, with another gap and another ranking of the magnetic orders.", "r²SCAN puts the filled 5f levels of protactinium too high and the empty ones too low, so the real gap may be much wider than r²SCAN's.", "The ground state's two gaps alone don't show whether spin–orbit coupling has inverted the bands.", "With spin–orbit coupling a gap in r²SCAN+rVV10 is usually too narrow, unless the bands are inverted, so it needn't be nearer the real one than the gap without.", "r²SCAN+rVV10 can choose the wrong magnetic order, or give one to a crystal that really has none."], "caution": "The crystal's structure or ground state is in some doubt; see the notes after the results.", "structure": {"cell": {"a": 7.378, "b": 12.741, "c": 7.456, "beta": 108.88}, "sites": [["Na", "4g", 0, 0.1673, 0], ["Pb", "2c", 0, 0, 0.5], ["Pb", "4h", 0, 0.3341, 0.5], ["Pa", "2b", 0, 0.5, 0], ["Se", "4i", 0.2635, 0, 0.2442], ["Se", "8j", 0.2375, 0.3417, 0.2335]], "relaxed_in": "r²SCAN+rVV10", "starting_structure": "a calculated one from the Alexandria database"}, "values": {"sites": {"Na": {"Vzz_1e21_V_per_m2": -0.162, "asymmetry": 0.71, "Vzz_axis": "at 15° to its shortest bond (to Se)", "isotope": "23Na", "quadrupole_coupling_size_MHz": 0.407, "highest_NQR_line_MHz": 0.22}, "Pb1": {"Vzz_1e21_V_per_m2": 17.0, "asymmetry": 0.06}, "Pb2": {"Vzz_1e21_V_per_m2": -5.96, "asymmetry": 0.37}, "Pa": {"Vzz_1e21_V_per_m2": null}, "Se1": {"Vzz_1e21_V_per_m2": -3.53, "asymmetry": 0.55}, "Se2": {"Vzz_1e21_V_per_m2": -3.94, "asymmetry": 0.46}}}, "ground_state": {"method": "r²SCAN+rVV10", "program": "dft", "energy_above_hull_meV_per_atom": 11, "magnetic_order": "ferromagnetic", "kind_of_order_is_decided_in_this_method": false}, "notes_on_the_results": {"notes": ["In 10²¹ V/m², Vzz comes out as +7.39 (asymmetry 0.48) at Pa. That isn't given as a value, since the f shell may be partly filled, and this calculation can't be relied on for which of its orbitals are filled.", "The remaining notes are on the crystal's structure and ground state.", "The ground state's moments on protactinium are the spins alone, without the orbital moments that spin–orbit coupling brings. The real moments on protactinium, and their order, may be quite different, or they may vanish.", "The magnetic order is undecided, since the lowest states are too close to rank with confidence. The spins lie 7.4 Å or more apart and hardly couple, so they would be paramagnetic at all but the lowest temperatures.", "The gap depends on the order: in r²SCAN+rVV10 and on the same k-points, another state, with opposed spins and no net moment, has a gap that is 0.11 eV wider."]}, "run_times": {"this_property": ["r²SCAN+rVV10 single point with electric field gradients (12 atoms, 120 k-points, spin-polarised): 39 s on 16 vCPUs (Intel Xeon)."]}}